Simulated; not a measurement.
{"formula": "Yb3Ga4Ge6", "space_group": "C2/m", "property": "relaxed structure and formation energy", "method": {"name": "r²SCAN", "program": "dft", "known_error": "On alloys and other crystals with few anions or none in our tests, it missed measured formation enthalpies by 0.05 eV per atom and volumes by 1.5% on average. Its competing phases and elements may have used any of our builds. Put on one zero, their energies agreed within 0.13 meV per atom in nine of ten, but about one magnetic run in fifty ended in another state."}, "notes": ["A learned potential took the relaxation's first steps, and DFT finished it. No distortion of lower symmetry was looked for, except any that an order of spins or orbitals brings, so the crystal may be unstable against one.", "The hull is built from a list of measured and predicted phases of these elements, in the same method. Most of those were relaxed by a learned potential and then loosely by DFT, which in a few left the potential's cell as it was.", "The states at the Fermi level are averaged over about 0.1 eV.", "A label such as Yb1 counts that element's sites, in the structure's order.", "The formation energy is relative to fcc Yb, α-Ga and diamond Ge.", "Our list of phases has no other structure of this formula, so none was compared.", "r²SCAN binds trivalent Yb too weakly, by about 0.6 eV for each Yb atom beyond its usual error, and divalent YbCl₂ by 0.4, in our tests against measurement. It also puts Yb's filled 4f levels too high, which narrows the gap of a compound of divalent Yb or closes it."], "structure": {"cell": {"a": 23.854, "b": 4.226, "c": 10.701, "beta": 91.12}, "sites": [["Yb", "4i", 0.0229, 0, 0.3392], ["Yb", "4i", 0.1431, 0, 0.6042], ["Yb", "4i", 0.3239, 0, 0.9545], ["Ga", "4i", 0.077, 0, 0.0877], ["Ga", "4i", 0.2582, 0, 0.24], ["Ga", "4i", 0.3621, 0, 0.6191], ["Ga", "4i", 0.4332, 0, 0.2289], ["Ge", "4i", 0.1059, 0, 0.8661], ["Ge", "4i", 0.152, 0, 0.2598], ["Ge", "4i", 0.2095, 0, 0.8589], ["Ge", "4i", 0.2745, 0, 0.4713], ["Ge", "4i", 0.4463, 0, 0.4658], ["Ge", "4i", 0.477, 0, 0.894]], "relaxed_in": "r²SCAN", "before_relaxation": {"source": "a calculated one from the Materials Project", "space_group": "C2/m", "cell": {"a": 23.916, "b": 4.27, "c": 10.853, "beta": 91.15}, "sites": [["Yb", "4i", 0.0235, 0, 0.3339], ["Yb", "4i", 0.1444, 0, 0.6064], ["Yb", "4i", 0.3238, 0, 0.9532], ["Ga", "4i", 0.0784, 0, 0.0878], ["Ga", "4i", 0.2594, 0, 0.2419], ["Ga", "4i", 0.3639, 0, 0.6165], ["Ga", "4i", 0.4347, 0, 0.2311], ["Ge", "4i", 0.1047, 0, 0.8651], ["Ge", "4i", 0.1522, 0, 0.263], ["Ge", "4i", 0.2091, 0, 0.8598], ["Ge", "4i", 0.2748, 0, 0.4728], ["Ge", "4i", 0.4481, 0, 0.465], ["Ge", "4i", 0.4763, 0, 0.8949]]}}, "values": {"formation_energy_eV_per_atom": -0.463, "energy_above_hull_meV_per_atom": 11, "cohesive_energy_eV_per_atom": 3.59, "band_gap_eV": 0.0, "states_at_fermi_level_per_eV_per_atom": 0.24, "unenhanced_sommerfeld_coefficient_mJ_per_K2_per_mol_of_atoms": 0.57, "density_g_per_cm3": 7.6, "volume_Å3_per_atom": 20.74, "magnetic_order": "none", "formation_energy_with_spin_orbit_eV_per_atom": -0.457, "band_gap_with_spin_orbit_eV": 0.0, "states_at_fermi_level_with_spin_orbit_per_eV_per_atom": null, "dimensions_of_bonding": 3, "is_polar": false, "nearest_neighbours_Å": {"Ge–Ge": 2.47, "Ga–Ge": 2.48, "Yb–Ge": 2.9, "Yb–Ga": 3.01}, "neighbours": {"Yb1": "5 Ga (1 at 3.01, 2 at 3.21 and 2 at 3.49 Å), 7 Ge at 3.05 to 3.27 Å and 1 Yb at 3.63 Å [1 more Ge at 3.74 Å]", "Yb2": "7 Ge at 2.96 to 3.47 Å and 6 Ga (2 at 3.19, 2 at 3.33 and 2 at 3.55 Å) [1 more Ge at 3.70 Å]", "Yb3": "7 Ge at 2.90 to 3.29 Å and 5 Ga (2 at 3.21, 1 at 3.46 and 2 at 3.53 Å) [1 more Ge at 3.72 Å]", "Ga1": "4 Ge (3 at 2.48 and 1 at 2.54 Å) and 3 Yb (1 at 3.01 and 2 at 3.21 Å)", "Ga2": "4 Ge (2 at 2.49, 1 at 2.50 and 1 at 2.55 Å) and 5 Yb (1 at 3.46, 2 at 3.53 and 2 at 3.55 Å)", "Ga3": "4 Ge (2 at 2.50, 1 at 2.60 and 1 at 2.62 Å) and 4 Yb (2 at 3.19 and 2 at 3.49 Å)", "Ga4": "4 Ge (2 at 2.52, 1 at 2.54 and 1 at 2.55 Å) and 4 Yb (2 at 3.21 and 2 at 3.33 Å)", "Ge1": "1 Ge at 2.47 Å, 3 Ga (1 at 2.48 and 2 at 2.52 Å) and 3 Yb (1 at 2.96 and 2 at 3.29 Å) [1 more Yb at 3.74 Å]", "Ge2": "4 Ga (2 at 2.50, 1 at 2.54 and 1 at 2.55 Å) and 3 Yb (2 at 3.18 and 1 at 3.21 Å) [1 more Yb at 3.70 Å]", "Ge3": "1 Ge at 2.47 Å, 2 Ga at 2.49 Å and 4 Yb (1 at 2.90, 2 at 3.02 and 1 at 3.12 Å)", "Ge4": "2 Ge at 2.50 Å, 2 Ga at 2.50 and 2.60 Å and 3 Yb (2 at 3.01 and 1 at 3.47 Å)", "Ge5": "2 Ga at 2.55 and 2.62 Å, 1 Ge at 2.65 Å and 6 Yb (2 at 3.05, 2 at 3.08 and 2 at 3.12 Å)", "Ge6": "3 Ga (2 at 2.48 and 1 at 2.54 Å), 1 Ge at 2.50 Å and 2 Yb at 3.27 Å [1 more Yb at 3.72 Å]"}, "shortest_distances_of_other_pairs_Å": {"Ga–Ga": 3.89}, "lowest_mixture_of_other_formulas": [{"formula": "YbGaGe", "space_group": "P6_3/mmc", "share_of_atoms": 0.462, "formation_energy_eV_per_atom": -0.668, "structure_is_from": "the Materials Project"}, {"formula": "YbGa2Ge3", "space_group": "Cmc2_1", "share_of_atoms": 0.462, "formation_energy_eV_per_atom": -0.358, "structure_is_from": "the Materials Project"}, {"formula": "Ge", "share_of_atoms": 0.077}], "energy_above_that_mixture_meV_per_atom": 11}, "measured": ["Measured: volume 21.07 Å³/atom (diffraction)."], "notes_on_the_results": {"notes": ["The values with spin–orbit coupling rest on a further run, with no atom moved. All the others leave it out. The states vary steeply with energy near the Fermi level, so their average can be far from the density at that level itself.", "The relaxed crystal is itself among the listed phases, one from the Materials Project, and the Materials Project or the COD lists a sample in its space group.", "No moments survive from a start with parallel spins."]}, "run_times": {"relaxation_and_ground_state": ["The learned potential PET-MAD, first guess at the structure, which DFT may not use (26 atoms): 18 s on 4 vCPUs (AMD EPYC).", "r²SCAN single point, 4 runs (26 atoms): from 17 s (24 k-points, spin-polarised) to 58 s (192 k-points) on 16 vCPUs, summing to 1.9 min.", "r²SCAN relaxation (26 atoms, 80 k-points, 6 steps): 47 s on 16 vCPUs (Intel Xeon).", "r²SCAN single point with band energies (26 atoms, 80 k-points, bands at 138 k-points): 43 s on 16 vCPUs (AMD EPYC).", "r²SCAN single point with density of states (26 atoms, 60 k-points, 480-point k-mesh for the density of states): 30 s on 16 vCPUs (AMD EPYC).", "r²SCAN+SOC single point with density of states (26 atoms, 60 k-points, 480-point k-mesh for the density of states): 1.8 min on 16 vCPUs (AMD EPYC).", "Together these used 92 vCPU-minutes."]}}